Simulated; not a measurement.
{"formula": "C13H19BO3", "space_group": "P-1", "property": "band gap", "method": {"name": "HSE06, without phonons or spin–orbit coupling, but for the values that name the coupling", "program": "dft", "known_error": "In our tests on crystals of molecules or rare-gas atoms, HSE06's gap was 2 to 4.6 eV narrower than our G₀W₀'s and 3.8 narrower than one measured band gap, though 0.3 above one edge of absorption."}, "notes": ["HSE06's band edges were sought on its k-mesh, at points where the ground state's bands lie at or near their edges, and where its own levels pointed to a narrower gap. So a place that symmetry doesn't fix is usually taken from those bands, and is only rough.", "Coordinates of k are in the reciprocal axes of the conventional cell."], "structure": {"cell": {"a": 5.143, "b": 10.024, "c": 11.97, "alpha": 99.18, "beta": 95.3, "gamma": 96.73}, "sites": [["C", "2i", 0.0197, 0.2674, 0.0952], ["C", "2i", 0.0468, 0.4016, 0.1538], ["C", "2i", 0.075, 0.6315, 0.3754], ["C", "2i", 0.0822, 0.1801, 0.4899], ["C", "2i", 0.1404, 0.7755, 0.4436], ["C", "2i", 0.1857, 0.1752, 0.1235], ["C", "2i", 0.206, 0.7584, 0.9973], ["C", "2i", 0.251, 0.4473, 0.2426], ["C", "2i", 0.2949, 0.5922, 0.3041], ["C", "2i", 0.2691, 0.0809, 0.8011], ["C", "2i", 0.3847, 0.2194, 0.2134], ["C", "2i", 0.4166, 0.3544, 0.2708], ["C", "2i", 0.4352, 0.8758, 0.7481], ["H", "2i", 0.0243, 0.0811, 0.4349], ["H", "2i", 0.1426, 0.2539, 0.4359], ["H", "2i", 0.1886, 0.8471, 0.3856], ["H", "2i", 0.1081, 0.377, 0.6808], ["H", "2i", 0.0423, 0.5592, 0.4341], ["H", "2i", 0.0667, 0.0329, 0.7701], ["H", "2i", 0.1431, 0.7837, 0.0821], ["H", "2i", 0.1653, 0.0716, 0.0773], ["H", "2i", 0.3146, 0.6605, 0.2415], ["H", "2i", 0.255, 0.1718, 0.5474], ["H", "2i", 0.3195, 0.7807, 0.5022], ["H", "2i", 0.2367, 0.8203, 0.7196], ["H", "2i", 0.2653, 0.16, 0.8743], ["H", "2i", 0.3574, 0.8394, 0.9857], ["H", "2i", 0.3527, 0.1278, 0.7331], ["H", "2i", 0.3993, 0.3918, 0.929], ["H", "2i", 0.4819, 0.6097, 0.3592], ["H", "2i", 0.4216, 0.6121, 0.6615], ["H", "2i", 0.4929, 0.0841, 0.3259], ["B", "2i", 0.1778, 0.5336, 0.9038], ["O", "2i", 0.2424, 0.4064, 0.8814], ["O", "2i", 0.3167, 0.6322, 0.9911], ["O", "2i", 0.4253, 0.9854, 0.8369]], "relaxed_in": "r²SCAN+rVV10", "starting_structure": "a measured one from the Crystallography Open Database"}, "values": {"band_gap_eV": 5.01, "gap_type": "indirect", "valence_top_at": "near k = (−0.34, 0.33, 0.32)", "conduction_bottom_at": "zone-boundary point k = (0.5, −0.5, 0)", "least_direct_gap_eV": 5.05, "least_direct_gap_at": "near k = (−0.38, 0.28, 0.24)", "band_gap_with_spin_orbit_eV": 5.01}, "ground_state": {"method": "r²SCAN+rVV10", "program": "dft", "energy_above_hull_meV_per_atom": 148, "band_gap_eV": 4.21, "magnetic_order": "none"}, "notes_on_the_results": {"notes": ["At their nearest, the two edges' k-points lie 0.28 Å⁻¹ apart.", "Spin–orbit coupling doesn't change the gap in r²SCAN on this structure, and so is taken not to change HSE06's.", "The remaining notes are on the crystal's structure and ground state.", "Its volume ends 7% smaller than in the measured structure from which it began. The calculation leaves out thermal and zero-point expansion."]}, "run_times": {"this_property": ["HSE06 single point with band energies (72 atoms, 12 k-points, bands at 6 k-points): 17 s on 32 vCPUs (AMD EPYC).", "r²SCAN single point, 2 runs (72 atoms): 12 s (16 k-points) and 31 s (84 k-points) on 16 vCPUs (Intel Xeon).", "r²SCAN single point with band energies, 3 runs (72 atoms, 16 k-points): from 12 s (bands at 15 k-points) to 30 s (bands at 81 k-points) on 16 vCPUs (Intel Xeon), summing to 61 s.", "r²SCAN+SOC single point with band energies (72 atoms, 16 k-points, with a search for the band edges over many further k-points): 31 s on 16 vCPUs (Intel Xeon).", "Together these used 45 vCPU-minutes.", "Of these, the runs added for a study of the band edges with spin–orbit coupling (methods run: r²SCAN, r²SCAN+SOC) used 36 vCPU-minutes.", "A calculation may also rest on runs that weren't added for it."]}}